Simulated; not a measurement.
{"material": "amorphous Zr₀.₉Ga₀.₁O₁.₉₅ on GaN", "family": "amorphous insulators on GaN and silicon carbide", "design": {"channel": "GaN", "host": "Zr", "guest": "Ga", "share": 0.1, "nitrogen": 0}, "what": "band alignment of amorphous Zr₀.₉Ga₀.₁O₁.₉₅ on GaN(0001)", "method": "The line-up is the mean of 10 stacks in r²SCAN, and the insulator's edges are the median of 6 vibrating cells in dielectric-dependent PBE0. All were quenched with the learned potential PET-MAD. The channel's edges are HSE06's, with spin–orbit coupling. The code is our DFT code, but for the channel's lattice and spin–orbit shift and the permittivity, which are VASP's. The interfaces are abrupt, with no interlayer. A stack has a gap if r²SCAN gives it over 0.3 eV at its one k-point. The others are averaged in, and the barriers are unsound if they are the majority. The optical permittivity is from r²SCAN in VASP.", "check_against_measurements": {"summary": "Barriers for holes were compared with 18 photoemission values from three groups, mostly of simple oxides on GaN. A change of insulator within one group's values was 0.63 eV off, against 1.03 eV for predicting no change, but among the metal oxides alone it was hardly better than predicting no change. Barriers for electrons failed the same check (1.6 eV off, no better than no change), and oxynitrides, the interface's own dipole and the other properties are unchecked.", "properties": {"barrier for holes": {"bar": "missed, with an error in a change of 0.63 eV, where 0.5 was allowed and predicting no change gives 1.03", "least_change_taken_as_resolved": "0.65 eV"}}, "failed": {"barrier for electrons": "an error in a change of 1.63 eV, against a bar of 0.50 and 1.60 for predicting no change"}}, "known_limit": "Against 12 measured cases on GaN and SiC, ten of this method's conduction edges were within about 0.8 eV, as often high as low. MgO's was about 3 eV too low, and that of an oxide of Al and Ti 1.5 eV too high. So a change in the barrier for electrons between insulators was no better than predicting none.", "caveats": ["By our own rule, a cell is partly crystallised if its cations' strongest Bragg peak is over half a perfect crystal's. Glassy ones have 0.15 to 0.4 of it, and some lie between.", "The hybrid's gaps of these glasses can miss those of real films by about 2 eV either way. Silica's is 9.9 eV against a measured 8.9 (Afanas'ev and Stesmans, 2000), and MgO's barriers on GaN are 2.3 eV for holes and 0.1 for electrons, against a measured 1.2 and 2.8 (Supardan and colleagues, 2019)."], "against_photoemission": "This very pair wasn't compared. In the check's ZrO₂ on GaN, the insulator's conduction edge over the channel's valence edge is 0.32 eV below one group's measured value, and the barrier for holes is 0.75 eV above one group's measured value. This design may miss by another amount.", "percent_of_stacks_with_a_gap": 100.0, "channel_gap_ev": 3.154, "values": {"electron_barrier_ev": 1.429, "hole_barrier_ev": 1.063, "insulator_gap_ev": 5.646, "density_g_cm3": 5.135, "optical_permittivity": 4.337}, "standard_errors_of_sampling": {"electron_barrier_ev": 0.076, "hole_barrier_ev": 0.072, "insulator_gap_ev": 0.062, "density_g_cm3": 0.045, "optical_permittivity": 0.046}, "partly_crystallised_but_counted_with_the_rest": {"stacks": "0 of 10", "cells_of_the_glass": "0 of 6"}, "definitions": "The barrier for holes is the channel's valence edge less the insulator's, and that for electrons is the insulator's conduction edge less the channel's. By our own rule, the glass's valence edge passes over one filled level for every 20 anions, which in oxides usually puts it 0.2 to 0.7 eV under the highest, and with nitrogen can put it further. Its conduction edge passes over up to as many empty levels that are spread over fewer than ten atoms.", "run_times": ["r²SCAN and HSE06 on the channel's crystal in our DFT code (4 atoms): 11 s on 16 vCPUs (Intel Xeon).", "melt, quench and vibrations of the glass with PET-MAD, 6 runs (103 atoms): 2,707 to 3,228 s each on 4 vCPUs (AMD EPYC).", "r²SCAN relaxation of the glass in our DFT code, 6 runs (103 atoms): 132 to 308 s each on 16 vCPUs (AMD EPYC).", "levels of the glass in our DFT code, once with HSE06 and twice with dielectric-dependent PBE0, 6 runs (103 atoms): 269 to 403 s each on 16 vCPUs (AMD EPYC, Intel Xeon).", "melt and quench of the insulator on the channel with PET-MAD, 10 runs (286 atoms): 1,227 to 2,098 s each on 16 vCPUs (AMD EPYC).", "r²SCAN relaxation of the stack in our DFT code, 10 runs (376 atoms): 314 to 930 s each on 16 vCPUs (Intel Xeon)."]}